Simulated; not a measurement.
{"formula": "RbRuTeO6", "space_group": "P312", "property": "relaxed structure and formation energy", "method": {"name": "r²SCAN", "program": "dft", "known_error": "On oxides and halides in our tests, it missed measured formation enthalpies by 0.07 eV per atom and volumes by 1% on average. Its competing phases and elements may have used any of our builds. Put on one zero, their energies agreed within 0.13 meV per atom in nine of ten, but about one magnetic run in fifty ended in another state."}, "notes": ["A learned potential took the relaxation's first steps, and DFT finished it. No distortion of lower symmetry was looked for, except any that an order of spins or orbitals brings, so the crystal may be unstable against one.", "The values with spin–orbit coupling rest on a further run, with no atom moved and the spins started along c. All the others leave it out.", "The hull is built from a list of measured and predicted phases of these elements, in the same method. Most of those were relaxed by a learned potential and then loosely by DFT, which in a few left the potential's cell as it was.", "In our tests the cohesive energies of 22 transition metals missed by 0.4 eV per atom on average, and a compound carries its elements' errors in proportion.", "The formation energy is relative to bcc Rb, hcp Ru, trigonal Te and O₂ molecules.", "Our list of phases has no other structure of this formula, so none was compared.", "Its gap is called direct or indirect in the zone of the magnetic cell, which is twice as large as the crystal's primitive cell and folds its bands.", "The magnetic orders were compared without spin–orbit coupling, which is strong on Ru, and can change which is lowest.", "r²SCAN can choose the wrong magnetic order, or give one to a crystal that really has none."], "caution": "Some of these results are doubtful; see the notes after them.", "values": {"formation_energy_eV_per_atom": -1.283, "energy_above_hull_meV_per_atom": 7, "cohesive_energy_eV_per_atom": 4.21, "band_gap_eV": 1.01, "gap_is_direct": false, "least_direct_gap_eV": 1.06, "density_g_per_cm3": 4.57, "volume_Å3_per_atom": 16.56, "magnetic_order": "antiferromagnetic", "kind_of_order_is_decided_in_this_method": true, "net_moment_μB_per_formula_unit": 0.0, "formation_energy_with_spin_orbit_eV_per_atom": -1.276, "band_gap_with_spin_orbit_eV": 1.0, "dimensions_of_bonding": 3, "is_polar": false, "nearest_neighbours_Å": {"Te–O": 1.94, "Ru–O": 1.96, "Rb–O": 2.89}, "neighbours": {"Rb": "6 O at 2.89 Å", "Ru": "6 O at 1.96 Å [RuO₆ octahedron, angles 79 to 97°]", "Te": "6 O at 1.94 Å [TeO₆ octahedron, angles 80 to 97°]", "O": "1 Te at 1.94 Å, 1 Ru at 1.96 Å (Te–O–Ru 101°) and 1 Rb at 2.89 Å"}, "lowest_mixture_of_other_formulas": [{"formula": "Rb2RuTe3O12", "space_group": "R-3m", "share_of_atoms": 0.667, "formation_energy_eV_per_atom": -1.325, "structure_is_by_analogy": true}, {"formula": "Rb2Ru7O18", "space_group": "P-1", "share_of_atoms": 0.2, "formation_energy_eV_per_atom": -1.219, "structure_is_by_analogy": true}, {"formula": "RbRuO4", "space_group": "I4_1/a", "share_of_atoms": 0.133, "formation_energy_eV_per_atom": -1.221, "structure_is_by_analogy": true}], "energy_above_that_mixture_meV_per_atom": 7}, "structure": {"cell": {"a": 5.197, "c": 6.371}, "sites": [["Rb", "1a", 0, 0, 0], ["Ru", "1d", "1/3", "2/3", 0.5], ["Te", "1f", "2/3", "1/3", 0.5], ["O", "6l", 0.3808, 0.0018, 0.6694]], "relaxed_in": "r²SCAN", "before_relaxation": {"source": "a calculated one from the Alexandria database", "space_group": "P312", "cell": {"a": 5.283, "c": 6.436}, "sites": [["Rb", "1a", 0, 0, 0], ["Ru", "1d", "1/3", "2/3", 0.5], ["Te", "1f", "2/3", "1/3", 0.5], ["O", "6l", 0.3836, 0.0009, 0.6714]]}}, "notes_on_the_results": {"notes": ["Through its 6 O, Ru shares edges with 3 Te. Through its 6 O, Te shares edges with 3 Ru. That count leaves out Rb.", "A non-collinear magnetic order, of which none was calculated, is likely to be lower.", "Without a U, the gap in r²SCAN of a compound with moments on an open d shell can be several times too narrow."]}, "run_times": {"relaxation_and_ground_state": ["The learned potential PET-MAD, first guess at the structure, which DFT may not use (9 atoms): 9 s on 4 vCPUs (AMD EPYC).", "r²SCAN single point, 10 runs: from 8 s (18 atoms, 50 k-points, spin-polarised, light settings) to 40 s (9 atoms, 288 k-points, spin-polarised) on 4 vCPUs, summing to 3.3 min.", "r²SCAN single point (18 atoms, 120 k-points, spin-polarised): 30 s on 16 vCPUs (Intel Xeon).", "r²SCAN relaxation, 2 runs (spin-polarised, 5 steps): 14 s (18 atoms, 36 k-points) and 16 s (9 atoms, 150 k-points) on 16 vCPUs (Intel Xeon).", "r²SCAN single point with band energies, 4 runs (18 atoms, spin-polarised): from 13 s (24 k-points, bands at 14 k-points) to 63 s (120 k-points, bands at 100 k-points) on 16 vCPUs (Intel Xeon), summing to 2.2 min.", "r²SCAN+SOC single point with band energies (18 atoms, 24 k-points, bands at 14 k-points): 43 s on 16 vCPUs (Intel Xeon).", "Together these used 76 vCPU-minutes."]}}